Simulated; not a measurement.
{"formula": "La8SnGe5", "space_group": "I-4", "property": "Mössbauer parameters", "of": {"nucleus": "119Sn"}, "method": {"name": "r²SCAN", "program": "dft", "known_error": "In our tests its isomer shifts missed 27 measured ones by 0.12 mm/s on average, and its splittings were typically a quarter off, and too large for tin(II)."}, "notes": ["The parameters are for atoms at rest. Velocities are for the γ ray of 23.87 keV. The splitting has the sign of eQVzz, for the excited level's tabulated quadrupole moment Q of −132 mb (Stone, IAEA, INDC(NDS)-0833, 2021).", "The isomer shift is against CaSnO₃ or SnO₂, from the density at the nucleus by a straight line that is fitted to the measured shifts of 27 sites. How well it ranks similar crystals hasn't been tested.", "Spin–orbit coupling is left out, which can move the gradients at and beside Sn. In our tests it moved some heavy elements' by next to nothing, and Bi's in Bi₂Se₃ by over half."], "caution": "The crystal's structure or ground state is in some doubt; see the notes after the results.", "values": {"sites": {"Sn": {"isomer_shift_mm_per_s": 1.94, "quadrupole_splitting_mm_per_s": -0.42, "Vzz_1e21_V_per_m2": 5.05, "asymmetry": 0, "Vzz_axis": "along c"}}}, "structure": {"cell": {"a": 9.48, "c": 9.468}, "sites": [["La", "8g", 0.0648, 0.1869, 0.3121], ["La", "8g", 0.0676, 0.3241, 0.9382], ["Sn", "2a", 0, 0, 0], ["Ge", "2c", 0, 0.5, 0.25], ["Ge", "8g", 0.1252, 0.2505, 0.6258]], "relaxed_in": "r²SCAN", "starting_structure": "a calculated one from the Alexandria database"}, "ground_state": {"method": "r²SCAN", "program": "dft", "energy_above_hull_meV_per_atom": 10, "magnetic_order": "none"}, "notes_on_the_results": {"notes": ["By Löwdin's projections, Sn's valence shell holds 1.37 s and 3.18 p electrons, of which the p orbital along the axis of Vzz holds 1.06 electrons, and the two across it 1.06 each on average. These counts move charge from anions to cations, so they compare only between sites with like neighbours, and to about 0.03 electron. In our tests an imbalance of under 0.2 electron followed the gradient poorly. In a few test crystals an s electron was worth about +3.6 mm/s of shift, and a p electron −0.4.", "The remaining notes are on the crystal's structure and ground state.", "The ground state's bands, in r²SCAN, touch or overlap only slightly, and that functional can close a real gap."]}, "run_times": {"this_property": ["r²SCAN single point with electric field gradients, 2 runs (14 atoms): 20 s (6×6×6 k-mesh) and 32 s (500 k-points) on 16 vCPUs (AMD EPYC).", "r²SCAN single point (14 atoms, 6×6×6 k-mesh): 31 s on 16 vCPUs (AMD EPYC).", "Together these used 22 vCPU-minutes."]}}